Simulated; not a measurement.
{"formula": "ZnInGaO4", "space_group": "R3m", "property": "a dopant's or impurity's charge states, levels and formation energy", "of": {"defect": "Nb on In's site"}, "series": ["Guests on In's site in ZnInGaO4 (R3m)", "Nb on In's site in different crystals"], "results": {"r²SCAN": {"method": {"name": "r²SCAN supercell at one k-point, searched from several starting structures in PBEsol, corrected for its size, and set against HSE06's band edges, with the energies of the states that are stable or nearly so from a larger supercell of 175 atoms", "program": "VASP 6.6.1 for the supercells and the alignment of the band edges, and our DFT code for the host's permittivities, gap in HSE06 and competing phases, with our own scripts for the search, the relaxations and the size correction", "known_error": "As it's run here, against 33 measured levels of 4d and 5d metals on a site (21 in Si or Ge), this method was 0.18 eV off on average, or 14% of the gap (35% at worst), and mostly too high, where guessing mid-gap is 26% off. Any that it didn't find in the gap (5) count as at its edge. That passed our mark. The tests of the method as it's run here weren't blind: the calculation, and our rules for which values count, were refined after results on those cases had been seen, though nothing was fitted to them. Formation energies were checked only for 8 interstitial 3d metals in Si, and were 0.43 eV (16%) from measured ones on average, and mostly too low.", "formation_energies": "They are VASP's, all raised by 0.01 eV, which is our DFT code's difference from it on single points at a charge of +2, each with its own elements. That is because VASP's PAW files here are lighter."}, "values": {"host_band_gap_in_HSE06_eV": 3.03, "stable_charges": [2, 1, 0], "further_charges_may_be_stable": true, "transition_levels": [{"charges": "+2/+1", "rests_on": "the carrier's orbital in the distorted cell without it, which avoids self-interaction", "above_valence_band_eV": 2.54, "below_conduction_band_eV": 0.48, "kind": "electron localised at the defect"}, {"charges": "+1/0", "above_valence_band_eV": null, "below_conduction_band_eV": null}], "formation_energy_with_fermi_level_at_valence_band_top_eV": {"+2": -4.46, "+1": -1.92, "0": null}, "formation_energy_with_fermi_level_in_mid_gap_eV": -1.43, "growth_for_these_energies": {"favours_the_defect": "most", "chemical_potentials_from_elements_at_0_K_eV": {"Nb": -2.75, "In": -0.02}, "in_equilibrium_with": ["the phases into which the crystal would decompose, in its place", "solid InO from Alexandria", "solid In₂O₃ from the Materials Project", "solid InNbO₄ from the Materials Project"]}, "unpaired_electrons": {"+2": 0, "+1": 1}, "capture_of_a_carrier": {"charge_before": 1, "captures": "hole", "zero_phonon_line_eV": 2.54, "relaxation_energy_eV": 0.79, "mean_phonon_energy_meV": 69, "huang_rhys_factor": 11.5, "classical_barrier_to_nonradiative_capture_eV": 0.97, "emission_peak_if_radiative_eV": 1.75, "emission_width_at_300_K_eV": 0.59}}, "bader_charges": {"method": "Bader's partition of r²SCAN's density in our DFT code, on VASP's structures and spins, in units of e. They are usually much smaller than formal charges.", "by_the_cell's_charge": {"+2": {"guest": 2.92, "atom_that_it_replaces": 1.96, "nearest_neighbours": [{"element": "O", "count": 6, "mean_charge": -1.28, "in_the_perfect_crystal": -1.31}]}}}, "second_code": {"method": "Our DFT code repeated the stable states in r²SCAN as single points on VASP's structures and spins, with its own PAW files and its own energies of the elements. It then searched each for a lower electronic state, with the spin free and the atoms held. The structures, the band edges, any change in a larger supercell and any hydrogen-like estimate are taken from the first calculation, so those aren't checked. For a localised carrier only the closed shell at its structure was repeated, since its energy is taken from that.", "levels_above_valence_band": {"(+2/+1)": {"VASP_eV": 2.54, "dft_eV": 2.56, "difference_as_percent_of_the_gap": 0.5}}, "formation_energy_from_the_elements_in_mid_gap": {"VASP_eV": -4.17, "dft_eV": -4.16, "difference_as_percent": 0.3}, "search_by_charge": {"+2": "It found no state more than 0.05 eV lower."}}}, "HSE06": {"method": {"name": "HSE06 supercell at one k-point, with the atoms relaxed from where r²SCAN left them after a search in PBEsol, and corrected for its size, with r²SCAN's changes of energy in a larger supercell of 175 atoms", "program": "Our DFT code, after the semilocal runs in VASP 6.6.1, with our own scripts for the search, the relaxations and the size correction", "known_error": "As it's run here, against 33 measured levels of 4d and 5d metals on a site (21 in Si or Ge), this method was 0.12 eV off on average, or 10% of the gap (32% at worst), and mostly too high, where guessing mid-gap is 26% off. Any that it didn't find in the gap (6) count as at its edge. That passed our mark. The tests of the method as it's run here weren't blind: the calculation, and our rules for which values count, were refined after results on those cases had been seen, though nothing was fitted to them."}, "values": {"host_band_gap_eV": 3.06, "stable_charges": [2, 1, 0], "further_charges_may_be_stable": true, "transition_levels": [{"charges": "+2/+1", "above_valence_band_eV": 2.84, "below_conduction_band_eV": 0.22}, {"charges": "+1/0", "above_valence_band_eV": null, "below_conduction_band_eV": null}], "capture_of_a_carrier": {"charge_before": 1, "captures": "hole", "zero_phonon_line_eV": 2.84, "relaxation_energy_eV": 0.99, "mean_phonon_energy_meV": 72, "huang_rhys_factor": 13.8, "classical_barrier_to_nonradiative_capture_eV": 0.87, "emission_peak_if_radiative_eV": 1.85, "emission_width_at_300_K_eV": 0.67}}}, "DD-RSH-CAM": {"method": {"name": "DD-RSH-CAM supercell at one k-point, with the atoms relaxed from where r²SCAN left them after a search in PBEsol, and corrected for its size, with r²SCAN's changes of energy in a larger supercell of 175 atoms", "program": "Our DFT code, after the semilocal runs in VASP 6.6.1, with our own scripts for the search, the relaxations and the size correction", "known_error": "As it's run here, against 31 measured levels of 4d and 5d metals on a site (21 in Si or Ge), this method was 0.17 eV off on average, or 13% of the gap (32% at worst), and mostly too high, where guessing mid-gap is 25% off. Any that it didn't find in the gap (6) count as at its edge. That passed our mark. It gave no value for 2 more. The tests of the method as it's run here weren't blind: the calculation, and our rules for which values count, were refined after results on those cases had been seen, though nothing was fitted to them."}, "values": {"host_band_gap_eV": 4.49, "stable_charges": [2, 1, 0], "further_charges_may_be_stable": true, "transition_levels": [{"charges": "+2/+1", "above_valence_band_eV": 3.81, "below_conduction_band_eV": 0.68}, {"charges": "+1/0", "above_valence_band_eV": null, "below_conduction_band_eV": null}], "capture_of_a_carrier": {"charge_before": 1, "captures": "hole", "zero_phonon_line_eV": 3.81, "relaxation_energy_eV": 1.11, "mean_phonon_energy_meV": 73, "huang_rhys_factor": 15.1, "classical_barrier_to_nonradiative_capture_eV": 1.65, "emission_peak_if_radiative_eV": 2.7, "emission_width_at_300_K_eV": 0.71}}}}, "agreement": "The functionals r²SCAN, HSE06 and DD-RSH-CAM agree that this defect can turn positive (a donor level), and that it is stable at a charge of +2, +1 and 0. A level counts here however deep it is, and needn't dope the crystal. Further charges may be stable in each. The one level that can be compared is (+2/+1): r²SCAN, HSE06 and DD-RSH-CAM put it 84%, 93% and 85% of the way up their gaps, and differ by 9% of the gap. Levels that aren't settled in r²SCAN, HSE06 and DD-RSH-CAM are left out of this comparison, and may differ more. These results aren't independent: the hybrids start from r²SCAN's structures and spins, or from each other's, and try no other charge, and r²SCAN takes HSE06's band edges.", "formation_energy_from_the_elements_in_mid_gap": {"about": "The guest comes from its element at 0 K, and any atom that it replaces returns to its own, so no compound limits their chemical potentials. The Fermi level is in the middle of HSE06's gap, and each method has its own lowest charge there. The elements have r²SCAN's structures and magnetic orders in each method, but for weak moments and moves worth under 0.05 eV, and any change that r²SCAN found in a larger supercell is added in each. Unless it's noted otherwise, the r²SCAN and rev-vdW-DF2 values are VASP's, shifted by our DFT code's difference from it on single points in r²SCAN. The HSE06 value comes from the same code and supercells as its levels, with no dispersion forces. The rev-vdW-DF2 value comes from single points in VASP on r²SCAN's structures and spins, at each charge within 0.5 eV of the lowest in r²SCAN. HSE06's and rev-vdW-DF2's formation energies haven't been checked against measurements. HSE06's value rests on elemental Nb, and a hybrid is poorly suited to a metal with partly filled d bands.", "r²SCAN": {"program": "VASP, shifted towards our DFT code", "charge": 2, "energy_eV": -4.16}, "HSE06": {"program": "our DFT code", "charge": 2, "energy_eV": -4.42, "by_charge_with_fermi_level_at_valence_band_top_eV": {"+2": -7.47, "+1": -4.63}}, "rev-vdW-DF2": {"program": "VASP, shifted towards our DFT code", "charge": 2, "energy_eV": -4.24}, "agreement": {"on_the_sign": "they agree", "spread_eV": 0.26, "spread_as_percent_of_the_mean_size": 6}}, "explaining_quantities": {"about": "These are for the first supercell, and the charges that came out stable, except those whose energy is only an estimate. Each functional relaxes from the last one's structure, and stops once it's predicted to gain under 8 meV more (16 in r²SCAN, after its first step), so distances may be a few hundredths of an Å off its own minimum, or still the last one's. One k-point can split bonds that should be equal, by as much as 6% for a soft centre in a narrow gap, and so a splitting of that size doesn't show a real distortion. A guest's move off its site may be false too. Orbitals are Kohn–Sham ones at the supercell's one k-point, which misses the band edges, and count from that functional's own valence-band top with no correction for the cell's charge, so they aren't transition levels. The nearest atoms needn't all be bonded.", "host_band_edges_on_r²SCAN's_structure_with_the_mean_potentials_aligned": {"r²SCAN": {"valence_band_top_eV": 0.0, "conduction_band_bottom_eV": 1.76}, "HSE06": {"valence_band_top_eV": -0.96, "conduction_band_bottom_eV": 2.07}}, "host_static_permittivity_in_r²SCAN_principal_values": [9.4, 9.4, 13.0], "r²SCAN": {"moments_and_shares": "within VASP's atomic spheres", "nearest_atoms_of_the_replaced_atom_Å": {"O": [2.18, 2.19, 2.19, 2.19, 2.19, 2.19]}, "by_charge": {"+2": {"nearest_atoms_Å": {"O": [1.98, 1.98, 1.99, 2.06, 2.06, 2.09]}, "guest_off_its_site_Å": 0.1, "largest_move_of_a_host_atom_Å": 0.2, "the_cell's_moment_μB": 0, "highest_filled_orbital": {"eV": -0.12, "percent_on_the_guest": 0}, "lowest_empty_orbital": {"eV": 2.6, "percent_on_the_guest": 37}}, "+1": {"nearest_atoms_Å": {"O": [2.05, 2.05, 2.08, 2.09, 2.09, 2.11]}, "guest_off_its_site_Å": 0.05, "largest_move_of_a_host_atom_Å": 0.13, "percent_of_the_trapped_carrier_on_the_guest": 78}}}, "HSE06": {"moments_and_shares": "Hirshfeld's and Voronoi's, in our DFT code", "nearest_atoms_of_the_replaced_atom_Å": {"O": [2.18, 2.18, 2.18, 2.18, 2.19, 2.19]}, "by_charge": {"+2": {"nearest_atoms_Å": {"O": [1.96, 1.96, 1.97, 2.04, 2.05, 2.07]}, "guest_off_its_site_Å": 0.1, "largest_move_of_a_host_atom_Å": 0.2, "the_cell's_moment_μB": 0, "highest_filled_orbital": {"eV": -0.15, "percent_on_the_guest": 0}, "lowest_empty_orbital": {"eV": 3.96, "percent_on_the_guest": 10}}, "+1": {"nearest_atoms_Å": {"O": [2.05, 2.06, 2.09, 2.09, 2.1, 2.12]}, "guest_off_its_site_Å": 0.05, "largest_move_of_a_host_atom_Å": 0.12, "the_cell's_moment_μB": 1, "moment_on_the_guest_μB": 0.8, "highest_filled_orbital": {"eV": 2.57, "percent_on_the_guest": 67}, "lowest_empty_orbital": {"eV": 4.06, "percent_on_the_guest": 1}}}}, "DD-RSH-CAM": {"moments_and_shares": "Hirshfeld's and Voronoi's, in our DFT code", "nearest_atoms_of_the_replaced_atom_Å": {"O": [2.18, 2.18, 2.18, 2.18, 2.19, 2.19]}, "by_charge": {"+2": {"nearest_atoms_Å": {"O": [1.95, 1.96, 1.96, 2.04, 2.04, 2.07]}, "guest_off_its_site_Å": 0.09, "largest_move_of_a_host_atom_Å": 0.21, "the_cell's_moment_μB": 0, "highest_filled_orbital": {"eV": -0.13, "percent_on_the_guest": 0}, "lowest_empty_orbital": {"eV": 5.45, "percent_on_the_guest": 5}}, "+1": {"nearest_atoms_Å": {"O": [2.05, 2.06, 2.08, 2.09, 2.09, 2.11]}, "guest_off_its_site_Å": 0.03, "largest_move_of_a_host_atom_Å": 0.12, "the_cell's_moment_μB": 1, "moment_on_the_guest_μB": 0.82, "highest_filled_orbital": {"eV": 2.78, "percent_on_the_guest": 67}, "lowest_empty_orbital": {"eV": 5.55, "percent_on_the_guest": 1}}}}}, "structure": {"host": {"relaxed_in": "r²SCAN", "relaxed_by": "our DFT code", "cell": {"a": 3.311, "c": 25.765}, "sites": [["Zn", "3a", 0, 0, 0], ["In", "3a", 0, 0, 0.2157], ["Ga", "3a", 0, 0, 0.4317], ["O", "3a", 0, 0, 0.0977], ["O", "3a", 0, 0, 0.3553], ["O", "3a", 0, 0, 0.5074], ["O", "3a", 0, 0, 0.9235]], "starting_structure": "a calculated one from the Materials Project"}, "defect_in_r²SCAN": {"supercell_vectors_Å": [[-4.966, -8.601, 0.0], [4.966, -8.601, 0.0], [-1.655, -4.779, 8.588]], "the_16_nearest_atoms_from_the_guest_by_charge_Å": {"+2": [["O", -1.5, 0.86, 0.97], ["O", 1.52, 0.85, 0.95], ["O", 0.02, -1.74, 0.95], ["O", 0.0, 1.71, -1.15], ["O", -1.48, -0.87, -1.14], ["O", 1.51, -0.87, -1.15], ["O", 0.01, -0.01, -3.27], ["In", -1.65, 2.89, -0.15], ["In", 1.67, 2.88, -0.14], ["In", -3.33, -0.02, -0.15], ["In", -1.66, -2.89, -0.14], ["In", 3.34, -0.02, -0.16], ["In", 1.69, -2.89, -0.16], ["O", 0.03, -0.02, 3.51], ["Zn", 1.67, 0.94, 2.97], ["Zn", 0.02, -1.92, 2.97]], "+1": [["O", 0.0, -1.8, 0.99], ["O", 1.56, 0.9, 0.99], ["O", -1.58, 0.91, 1.01], ["O", -0.01, 1.78, -1.09], ["O", -1.55, -0.89, -1.09], ["O", 1.56, -0.9, -1.09], ["O", 0.0, 0.0, -3.17], ["In", -1.66, 2.88, -0.06], ["In", -3.32, 0.0, -0.06], ["In", 1.67, -2.87, -0.07], ["In", 3.32, -0.01, -0.07], ["In", 1.66, 2.88, -0.06], ["In", -1.67, -2.88, -0.06], ["Zn", 1.65, 0.94, 2.99], ["Zn", 0.01, -1.9, 2.99], ["Zn", -1.65, 0.95, 3.01]]}}}, "notes": {"on all the methods": ["Charges from +2 to 0 were calculated, in a supercell of 63 atoms whose images lie 9.9 Å apart. There, at one mean-value k-point, away from Γ, VASP relaxed 16 defect structures with PBEsol, and then, with r²SCAN, the best at each charge that the defect held. A relaxation stops, often at its first step in the second functional, once it is predicted to gain under 4 meV more in the first or 8 meV in the second (16 after its first step), and that gain is counted. One that runs out of steps may have up to 50 meV left. The size correction (after Kumagai and Oba) uses a static permittivity of 9.4 to 13.0 by axis. Of the structures in PBEsol, 4 began from random distortions, at a charge of +2. Where PBEsol left other forms near the best there, the lowest few were relaxed in r²SCAN too. That stage found no clearly lower state that is counted.", "Only the nearest neighbours are listed, so longer bonds may be left out.", "Every value leaves out spin–orbit coupling, which in r²SCAN narrows the host's gap by 0.02 eV (1%).", "The host was relaxed with its symmetry kept. On a coarser k-mesh that both codes took, VASP's gap with the supercell's PAW files differs from our DFT code's in HSE06 by −0.051 eV (−1.7%), and in DD-RSH-CAM by −0.065 eV (−1.5%). The conduction-band bottom is set by our DFT code's gap, so depths below it from VASP's cells would change by as much against VASP's own.", "DD-RSH-CAM's share of exact exchange comes from the electronic permittivity in r²SCAN, and wasn't made self-consistent. Fitted to the screening in the random-phase approximation on r²SCAN's bands, its inverse range is 1.45 Å⁻¹.", "The search can still miss a lower structure. In 91 settled defects of a random sample, twelve further random starting structures at each charge that they held lowered the least energy at some Fermi level by over 0.1 eV in 11, in r²SCAN's first supercell. The median of those falls was 0.4 eV (17% of the gap), and the largest 1.9 eV. Counting unstable charges too, 27 of 424 states fell by over 0.1 eV. This record's values include no such further random structures.", "To scale any error here, 0.1 eV is 3.3% of this crystal's gap in HSE06. The tests and other runs of ours that the methods' notes cite mostly used earlier builds of the programs."], "on r²SCAN": ["Aligned by the mean electrostatic potential, HSE06's valence-band top lies 0.96 eV below r²SCAN's, and its conduction-band bottom 0.32 eV above r²SCAN's, whose gap is 1.76 eV with the supercell's settings. Unless it is said below, a deep level stays put while those edges move, so its depth changes by that edge's shift.", "With r²SCAN, VASP also relaxed the states that are stable or nearly so in a larger supercell, of 175 atoms whose images lie 12.8 Å apart, and corrected them likewise. That changed their energies by −0.01 eV at +2 and −0.02 eV at +1 with the electron trapped. The results include those changes, while the structures and the relaxation that follows a capture are the first cell's. Any other charge takes the change of the nearest one that was repeated without a trapped carrier. Counting from the valence-band top, the first cell alone gave (+2/+1) at 2.55 eV; (+1/0) not settled.", "At the level (+2/+1) the electron is localised on a single Nb (one with 6 O neighbours). Its energy is taken from the orbital that it fills, in the distorted cell with that orbital empty, since r²SCAN would spread it out, and moves with the conduction-band bottom from r²SCAN to HSE06. The level (+1/0) isn't given: a further electron may well be held like the one before it, but this method can't show how deeply. It isn't known whether the defect can turn negative.", "At a charge of +2, it has 6 O at 1.98 to 2.09 Å, where In had 6 O at 2.19 Å. At a charge of +1 the defect has the localised electron. 78% of its orbital is on one Nb. The Nb's 6 bonds to O, of 1.98 to 2.09 Å, lengthen by between 0.02 and 0.10 Å.", "These energies put the crystal 22 meV per atom above its competing phases of other formulas, which is within the functional's error, so it is taken as level with them, which narrows the chemical potentials' range or fixes them.", "At a charge of +1 the defect can capture a hole from the valence-band top, which frees 2.54 eV. The atoms then move, by 1.6 amu^½ Å in mass-weighted distance, and give 0.79 eV to phonons, so the emission peaks at 1.75 eV. Of that relaxation, 0.37 eV is the correction for the cell's size, mostly for the ions' polarisation beyond it. The motion and its forces are only those within the cell. By the forces that set off that motion, the phonons' mean energy is 69 meV, and so the Huang–Rhys factor is 12. That makes the band 0.55 eV wide at half its height in the cold, and 0.59 eV at 300 K. The two states' parabolas cross 0.97 eV up, which is the classical barrier to capture without light. Any error in HSE06's gap passes into these energies. Stiff modes rule the phonons' mean energy, so the Huang–Rhys factor is a lower bound. This isn't the light of a transition within Nb's own d or f shells, which wasn't calculated. The hole is taken from its band's edge, though by this method it first traps itself in this crystal, by perhaps 0.25 eV, which would lower the zero-phonon line by as much. In our tests of an earlier version of this method in GaN, emission peaks were 0.15 to 0.9 eV too low, or 4 to 26% of its gap.", "Where Nb has a partly filled d or f shell, its levels are less sure, since r²SCAN misplaces such a shell.", "These numbers aren't settled, and are only for information. With the Fermi level at the valence-band top, the formation energy came out at 1.08 eV or less at a charge of 0. A bound isn't a run's energy, but that of the next charge with a weakly bound carrier added.", "O₂ is taken as no richer than at 1000 K and 1 bar, and all else is at 0 K. With the Fermi level less than 2.23 eV above the valence-band top its energy is below zero, so it would form until it had pushed the Fermi level back.", "HSE06 often makes so wide a gap too narrow, by a few tenths of an eV or, in the widest, by over 2 eV, so levels may lie further from one edge or both than is given, and one just inside the true gap may be missed. The edges' error also passes into the formation energies of charged states, and of those with a shallow or localised carrier.", "The chemical potentials rest on energies at 0 K in r²SCAN, by our DFT code, of the elements, the host and any competing phases, each relaxed within its symmetry and searched for lower magnetic states in small cells. Those phases were picked from lists of known and predicted crystals by earlier calculations and learned potentials' estimates, so one may have been missed. Unmeasured cells that seem to be only the host with a little of the guest weren't counted.", "The potentials depend on a compound of which our lists have no measured structure. If it isn't really so stable, the defect would usually cost less."], "on HSE06": ["Our DFT code then relaxed the perfect cell and two of the defect's structures in HSE06, on the same lattice. The perfect cell's atoms moved by up to 0.01 Å, which gained 0.02 eV, and the defect's structures were given the same moves beforehand. The valence-band top and the gap of 3.06 eV are HSE06's by our DFT code for the crystal's own cell, whose atoms were relaxed likewise, but on a k-mesh and with its symmetry kept. That widened the gap by 0.03 eV.", "At each structure's end our DFT code searched for a lower electronic state, with the net spin free. The atoms were held in that search, so it can miss a state that is lower only once they have moved. For the states that count it found none more than 0.03 eV lower.", "With r²SCAN, VASP also relaxed the states that are stable or nearly so in a larger supercell, of 175 atoms whose images lie 12.8 Å apart, and corrected them likewise. That changed their energies by −0.01 eV at +2 and −0.02 eV at +1. HSE06 wasn't run in that cell, and its energies at those charges are given the same changes. Any other charge takes the change of the nearest one that was repeated without a trapped carrier. Where its own electron is spread and not trapped, that state takes the change of the one without it.", "As the Fermi level rises through the gap, the defect's charge goes from +2 to +1, then 0. (+2/+1) lies 2.84 eV above the valence-band top and 0.22 eV below the conduction-band bottom. (+1/0) isn't settled: at a charge of 0, a further electron may well be held like the one before it, but this method can't show by how much. It isn't known whether the defect can turn negative.", "Counting from the valence-band top, the study from r²SCAN's energies, in HSE06's gap of 3.03 eV on r²SCAN's structure, has (+2/+1) at 2.54 eV; (+1/0) not settled. That study's energy at a charge of +1 isn't plain r²SCAN's, whose self-interaction tends to spread a carrier. The trapped electron's energy is taken from its orbital, as calculated in the same structure without that carrier.", "At a charge of +2, it has 6 O at 1.96 to 2.07 Å, where In had 6 O at 2.18 Å. At a charge of +1, with one unpaired electron and 81% of the atoms' spin on one Nb, it has 6 O at 2.05 to 2.12 Å, where In had 6 O at 2.18 Å.", "The defect's own relaxation in HSE06 gained 0.04 eV at +2 and 0.01 eV at +1. With self-interaction taken out, the study in r²SCAN traps an electron 0.48 eV from the conduction-band bottom, at a charge of +1. Methods can differ by half an eV or more on such a carrier, even on one structure.", "At a charge of +1 the defect can capture a hole from the valence-band top, which frees 2.84 eV. The atoms then move, by 1.6 amu^½ Å in mass-weighted distance, and give 0.99 eV to phonons, so the emission peaks at 1.85 eV. Of that relaxation, 0.38 eV is the correction for the cell's size, mostly for the ions' polarisation beyond it. The motion and its forces are only those within the cell. By the forces that set off that motion, the phonons' mean energy is 72 meV, and so the Huang–Rhys factor is 14. That makes the band 0.63 eV wide at half its height in the cold, and 0.67 eV at 300 K. The two states' parabolas cross 0.87 eV up, which is the classical barrier to capture without light. Any error in HSE06's gap passes into these energies. Stiff modes rule the phonons' mean energy, so the Huang–Rhys factor is a lower bound. This isn't the light of a transition within Nb's own d or f shells, which wasn't calculated. This hybrid's light, as it's calculated here, wasn't checked against measurement.", "Where Nb has a partly filled d or f shell, its levels are less sure, since its starting structures and spins come from semilocal functionals, and a hybrid too can misplace such a shell.", "HSE06 often makes so wide a gap too narrow, by a few tenths of an eV or, in the widest, by over 2 eV, so levels may lie further from one edge or both than is given, and one just inside the true gap may be missed."], "on DD-RSH-CAM": ["Our DFT code then relaxed the perfect cell and two of the defect's structures in DD-RSH-CAM, on the same lattice. The perfect cell's atoms moved by up to 0.02 Å, which gained 0.06 eV, and the defect's structures were given the same moves beforehand. The valence-band top and the gap of 4.49 eV are DD-RSH-CAM's by our DFT code for the crystal's own cell, whose atoms were relaxed likewise, but on a k-mesh and with its symmetry kept. That widened the gap by 0.06 eV. DD-RSH-CAM's share of exact exchange falls from 100% at short range to 24% at long range, which is the inverse of the crystal's electronic permittivity, and is half way between at 0.3 Å.", "At each structure's end our DFT code searched for a lower electronic state, with the net spin free. The atoms were held in that search, so it can miss a state that is lower only once they have moved. For the states that count it found none more than 0.03 eV lower.", "With r²SCAN, VASP also relaxed the states that are stable or nearly so in a larger supercell, of 175 atoms whose images lie 12.8 Å apart, and corrected them likewise. That changed their energies by −0.01 eV at +2 and −0.02 eV at +1. DD-RSH-CAM wasn't run in that cell, and its energies at those charges are given the same changes. Any other charge takes the change of the nearest one that was repeated without a trapped carrier. Where its own electron is spread and not trapped, that state takes the change of the one without it.", "As the Fermi level rises through the gap, the defect's charge goes from +2 to +1, then 0. (+2/+1) lies 3.81 eV above the valence-band top and 0.68 eV below the conduction-band bottom. (+1/0) isn't settled: at a charge of 0, a further electron may well be held like the one before it, but this method can't show by how much. It isn't known whether the defect can turn negative.", "Counting from the valence-band top, the study from r²SCAN's energies, in HSE06's gap of 3.0 eV, has (+2/+1) at 2.54 eV; (+1/0) not settled. That puts (+2/+1) 0.48 eV below HSE06's conduction-band bottom. That study's energy at a charge of +1 isn't plain r²SCAN's, whose self-interaction tends to spread a carrier. The trapped electron's energy is taken from its orbital, as calculated in the same structure without that carrier.", "At a charge of +2, it has 6 O at 1.95 to 2.07 Å, where In had 6 O at 2.18 Å. At a charge of +1, with one unpaired electron and 83% of the atoms' spin on one Nb, it has 6 O at 2.05 to 2.11 Å, where In had 6 O at 2.18 Å.", "The defect's own relaxation in DD-RSH-CAM gained 0.05 eV at +2 and 0.01 eV at +1. With self-interaction taken out, the study in r²SCAN traps an electron 0.48 eV from the conduction-band bottom, at a charge of +1. Methods can differ by half an eV or more on such a carrier, even on one structure.", "At a charge of +1 the defect can capture a hole from the valence-band top, which frees 3.81 eV. The atoms then move, by 1.7 amu^½ Å in mass-weighted distance, and give 1.11 eV to phonons, so the emission peaks at 2.70 eV. Of that relaxation, 0.39 eV is the correction for the cell's size, mostly for the ions' polarisation beyond it. The motion and its forces are only those within the cell. By the forces that set off that motion, the phonons' mean energy is 73 meV, and so the Huang–Rhys factor is 15. That makes the band 0.67 eV wide at half its height in the cold, and 0.71 eV at 300 K. The two states' parabolas cross 1.6 eV up, which is the classical barrier to capture without light. Any error in DD-RSH-CAM's gap passes into these energies. Stiff modes rule the phonons' mean energy, so the Huang–Rhys factor is a lower bound. This isn't the light of a transition within Nb's own d or f shells, which wasn't calculated. This hybrid's light, as it's calculated here, wasn't checked against measurement.", "Where Nb has a partly filled d or f shell, its levels are less sure, since its starting structures and spins come from semilocal functionals, and a hybrid too can misplace such a shell.", "In our tests on oxides of Zn, Cd or main-group metals, DD-RSH-CAM's gap was usually wider than the measured one, in nine of them by 0.7 eV on average. So this gap may be too wide, and levels may lie nearer one edge or both than is given."]}, "run_times": ["HSE06 single point, with a search for lower states, in our DFT code (63 atoms): 171 s on 8 vCPUs (AMD EPYC).", "HSE06 relaxation, with a search for lower states, in our DFT code (63 atoms): 124 s on 8 vCPUs (AMD EPYC).", "HSE06 band edges of the host in our DFT code (7 atoms): 11 s on 16 vCPUs (AMD EPYC).", "HSE06 relaxation of the host's own cell in our DFT code (7 atoms): 36 s on 8 vCPUs (AMD EPYC).", "HSE06 band edges of the host in our DFT code (7 atoms): 19 s on 8 vCPUs (AMD EPYC).", "HSE06 relaxation, with a search for lower states, in our DFT code, 2 runs (63 atoms): 20 to 25 s each on one H200.", "DD-RSH-CAM single point, with a search for lower states, in our DFT code (63 atoms): 296 s on 8 vCPUs (AMD EPYC).", "DD-RSH-CAM relaxation, with a search for lower states, in our DFT code (63 atoms): 214 s on 8 vCPUs (AMD EPYC).", "DD-RSH-CAM band edges of the host in our DFT code (7 atoms): 19 s on 16 vCPUs (AMD EPYC).", "DD-RSH-CAM relaxation of the host's own cell in our DFT code (7 atoms): 60 s on 8 vCPUs (AMD EPYC).", "DD-RSH-CAM band edges of the host in our DFT code (7 atoms): 63 s on 8 vCPUs (Intel Xeon).", "DD-RSH-CAM relaxation, with a search for lower states, in our DFT code, 2 runs (63 atoms): 24 to 47 s each on one H200.", "HSE06 single point, with a search for lower states, in our DFT code (63 atoms): 10 s on one H200.", "DD-RSH-CAM single point, with a search for lower states, in our DFT code (63 atoms): 15 s on one H200.", "HSE06 single point of a reference in our DFT code, 2 runs (1 atoms): 20 to 26 s each on 8 vCPUs (AMD EPYC).", "r²SCAN single point, with a search for lower states, in our DFT code, 3 runs (63 atoms): 29 to 31 s each on 8 vCPUs (AMD EPYC).", "r²SCAN single point of a reference in our DFT code, 2 runs (1 atoms): 4 to 5 s each on 8 vCPUs (AMD EPYC)."]}